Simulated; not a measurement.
{"formula": "SrSiTeO6", "space_group": "P312", "property": "elastic stiffness", "method": {"name": "r²SCAN, from the stresses under strains of about 1% with the atoms relaxed, at 0 K", "program": "dft", "known_error": "In our tests of r²SCAN on semiconductors and insulators without moments, the bulk modulus was typically 6% from the measured one (167 crystals), and the shear modulus 4%, mostly too high (57)."}, "notes": ["The constants are the independent ones, in Voigt's notation, with x along a and y in the plane of a and b.", "The first three moduli are a polycrystal's, as Hill's means of Reuss's and Voigt's bounds, and they give the sound speeds and the Debye temperature. The hydrostatic bulk modulus is a single crystal's, in the limit of zero pressure. The minimum conductivity is Cahill's estimate of what vibrations alone would carry in the same solid fully disordered, at high temperature, and isn't the crystal's.", "An elastically stable crystal can still have unstable vibrations.", "The values leave out spin–orbit coupling.", "The remaining notes are on the crystal's structure and ground state.", "The gap in r²SCAN is typically 20 to 30% too narrow, by our tests."], "values": {"bulk_modulus_GPa": 122, "shear_modulus_GPa": 63.6, "young_modulus_GPa": 163, "poisson_ratio": 0.28, "elastically_stable": true, "elastic_constants_GPa": {"C11": 292, "C12": 116, "C13": 57.2, "C33": 145, "C44": 48.0, "C15": -22.0}, "density_g_per_cm3": 4.88, "hydrostatic_bulk_modulus_GPa": 112, "bulk_modulus_bounds_GPa": [112, 132], "shear_modulus_bounds_GPa": [57.0, 70.2], "universal_anisotropy_index": 1.3, "bulk_over_shear_modulus": 1.92, "young_moduli_along_x_y_z_GPa": [219, 219, 129], "linear_compressibilities_along_x_y_z_per_TPa": [1.67, 1.67, 5.56], "longitudinal_sound_speed_km_per_s": 6.52, "transverse_sound_speed_km_per_s": 3.61, "mean_sound_speed_km_per_s": 4.02, "debye_temperature_K": 511, "minimum_lattice_thermal_conductivity_W_per_m_K": 1.4}, "structure": {"cell": {"a": 4.952, "c": 5.44}, "sites": [["Sr", "1a", 0, 0, 0], ["Si", "1d", "1/3", "2/3", 0.5], ["Te", "1f", "2/3", "1/3", 0.5], ["O", "6l", 0.0187, 0.3912, 0.6915]], "relaxed_in": "r²SCAN", "starting_structure": "a calculated one, made by putting other elements into a structure from the Materials Project or the Crystallography Open Database and relaxing it with the learned potential PET-OMat"}, "ground_state": {"method": "r²SCAN", "program": "dft", "energy_above_hull_meV_per_atom": 9, "magnetic_order": "none"}, "run_times": {"this_property": ["r²SCAN relaxation in a fixed cell for the elastic constants, 5 runs (9 atoms, 6×6×6 k-mesh): from 9 s (1 step) to 59 s (5 steps) on 4 vCPUs, summing to 2.4 min."]}}